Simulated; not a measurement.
{"formula": "SrRuAs2", "space_group": "P4/nmm", "property": "plasma frequency and Fermi velocity", "method": {"name": "r²SCAN", "program": "The DFT code and BoltzTraP2 26.3.1", "known_error": "In our tests on 28 metals, its plasma frequencies missed the measured ones by 13% in the median and were mostly too high, most of all in the magnets Fe and FeSn, at 1.7 and 2.6 times the measured."}, "notes": ["BoltzTraP2 interpolated the bands from 14025 irreducible k-points. The sums over the Fermi surface are at 300 K, without spin–orbit coupling. The plasma frequency is Drude's, unscreened. All electrons are taken to have one mean free path λ, which isn't calculated. Correlations that make electrons heavier are left out."], "structure": {"origin_choice": 2, "cell": {"a": 4.072, "c": 10.773}, "sites": [["Sr", "2c", 0.25, 0.25, 0.271], ["Ru", "2a", 0.75, 0.25, 0], ["As", "2b", 0.75, 0.25, 0.5], ["As", "2c", 0.25, 0.25, 0.8779]], "relaxed_in": "r²SCAN", "starting_structure": "a calculated one from the Alexandria database"}, "values": {"plasma_frequency_eV": 5.37, "rms_fermi_velocity_1e5_m_per_s": 7.96, "resistivity_times_mean_free_path_1e-16_ohm_m2": 17.5, "lowest_plasma_frequency_eV": 0.5, "highest_plasma_frequency_eV": 6.57, "resistivity_times_mean_free_path_along_best_axis_1e-16_ohm_m2": 11.8, "resistivity_times_mean_free_path_along_worst_axis_1e-16_ohm_m2": 502}, "ground_state": {"method": "r²SCAN", "program": "dft", "energy_above_hull_meV_per_atom": 78, "magnetic_order": "none"}, "notes_on_the_results": {"notes": ["The plasma frequency is 6.57 eV in the ab plane and 0.50 along c, with a root mean square of 5.37. On their own k-mesh, these sums have 0.39 states per eV and atom at the Fermi level.", "The resistivity times λ is 11.8 × 10⁻¹⁶ Ω m² in the ab plane and 502 along c, with a harmonic mean of 17.5."]}, "run_times": {"this_property": ["r²SCAN single point with band energies, 2 runs (8 atoms, 256 k-points): 14 s (bands at 50 k-points) and 19 s (bands at 126 k-points) on 4 vCPUs (AMD EPYC).", "r²SCAN single point with band energies, 19 runs (8 atoms, 256 k-points): from 11 s (bands at 288 k-points) to 42 s (bands at 1,728 k-points) on 16 vCPUs (AMD EPYC), summing to 8.0 min.", "BoltzTraP2, band interpolation and Boltzmann transport, 5 runs (8 atoms, 7 bands): from 5 s (50 irreducible k-points) to 43 s (1,887 irreducible k-points) on 4 vCPUs (Intel Xeon), summing to 92 s.", "BoltzTraP2, band interpolation and Boltzmann transport, 2 runs (8 atoms, 7 bands): 2.1 min (5,184 irreducible k-points) and 20 min (14,025 irreducible k-points) on 32 vCPUs (AMD EPYC).", "Together these used 14 vCPU-hours."]}}